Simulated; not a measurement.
{"formula": "BiCuPtS3", "space_group": "P2_12_12_1", "property": "Seebeck coefficient against doping and temperature", "of": {"carriers": "holes"}, "method": {"name": "Boltzmann equation at a constant relaxation time, on HSE06's bands with spin–orbit coupling, as our own script fitted them to its levels and r²SCAN's", "program": "The DFT code and BoltzTraP2 26.3.1", "known_error": "In our tests on 16 doped crystals with gaps under 1 eV in r²SCAN, it missed 66 measured coefficients by 20 μV/K in the median, and nine in ten by under 70."}, "notes": ["BoltzTraP2 interpolated the bands from 132 k-points that symmetry leaves distinct, and misses further points near the edges by about 4 meV.", "Each mass is that of one parabolic band with as many holes and the same conductivity or Seebeck coefficient. Those are of the holes alone, and count the undoped crystal's own among them.", "The values without an axis are for grains of all orientations side by side.", "While one sign of carrier conducts, the coefficient depends on how the relaxation time changes with energy, and not on its length. The second set of values has scattering in proportion to the density of states, which in doped crystals missed measurements by more, nearly always falling short, and sometimes had the wrong sign.", "The highest power factor is sought among the dopings of 10¹⁷ to 10²¹ per cm³ that give the coefficient the carriers' own sign, and leave the Fermi level within 0.5 eV of the gap.", "Doping only moves the Fermi level in the static crystal's bands, which is crude at 10²¹ per cm³. Phonon drag and polarons are left out, and whether the crystal can be so doped or so heated isn't calculated.", "The remaining notes are on the crystal's structure and ground state.", "The ground state's band edges weren't searched for again with spin–orbit coupling, so its gap with that may be too wide. The ground state's two gaps alone don't show whether spin–orbit coupling has inverted the bands.", "r²SCAN puts Cu's and Ag's filled d levels too high, so such a compound's gap is typically 0.6 to 1.1 eV too narrow, and can close.", "With spin–orbit coupling a gap in r²SCAN is usually too narrow, unless the bands are inverted, so it needn't be nearer the real one than the gap without."], "caution": "Some of these results are doubtful; see the notes after them.", "values": {"net_doping_per_cm3": [1e+18, 1e+19, 1e+20, 1e+21], "seebeck_coefficient_microvolt_per_K": {"300 K": [620, 423, 236, 77], "600 K": [708, 510, 314, 127], "900 K": [297, 538, 352, 158]}, "seebeck_coefficient_with_scattering_by_density_of_states_microvolt_per_K": {"300 K": [516, 322, 157, 32], "600 K": [633, 439, 246, 75], "900 K": [-213, 444, 296, 109]}, "seebeck_coefficient_by_axis_microvolt_per_K": {"a": {"300 K": [649, 452, 259, 96], "600 K": [735, 537, 340, 152], "900 K": [400, 564, 374, 177]}, "b": {"300 K": [597, 401, 215, 60], "600 K": [684, 486, 290, 104], "900 K": [359, 519, 329, 136]}, "c": {"300 K": [660, 463, 269, 89], "600 K": [729, 531, 333, 138], "900 K": [126, 545, 366, 168]}}, "conductivity_over_relaxation_time_1e18_per_ohm_m_s": {"300 K": [0.022, 0.22, 2.1, 18], "600 K": [0.018, 0.18, 1.7, 15], "900 K": [0.026, 0.14, 1.3, 12]}, "conductivity_over_relaxation_time_by_axis_1e18_per_ohm_m_s": {"a": {"300 K": [0.014, 0.14, 1.4, 14], "600 K": [0.014, 0.14, 1.4, 13], "900 K": [0.021, 0.12, 1.2, 11]}, "b": {"300 K": [0.039, 0.39, 3.6, 25], "600 K": [0.027, 0.26, 2.6, 19], "900 K": [0.033, 0.19, 1.8, 14]}, "c": {"300 K": [0.012, 0.12, 1.3, 14], "600 K": [0.013, 0.13, 1.3, 12], "900 K": [0.025, 0.11, 1.1, 9.6]}}, "undoped_seebeck_coefficient_microvolt_per_K": {"600 K": -194, "900 K": -101}, "undoped_seebeck_coefficient_with_scattering_by_density_of_states_microvolt_per_K": {"600 K": -686, "900 K": -433}, "undoped_seebeck_coefficient_by_axis_microvolt_per_K": {"a": {"600 K": -27, "900 K": 12}, "b": {"600 K": -57, "900 K": -7}, "c": {"600 K": -452, "900 K": -273}}, "undoped_conductivity_over_relaxation_time_1e18_per_ohm_m_s": {"600 K": 0.00064, "900 K": 0.025}, "undoped_conductivity_over_relaxation_time_by_axis_1e18_per_ohm_m_s": {"a": {"600 K": 0.00041, "900 K": 0.018}, "b": {"600 K": 0.00082, "900 K": 0.028}, "c": {"600 K": 0.0007, "900 K": 0.027}}, "undoped_carriers_of_each_sign_per_cm3": {"600 K": 1.3e+16, "900 K": 7.1e+17}, "fermi_level_below_the_valence_band_top_eV": {"300 K": [-0.11, -0.05, 0.01, 0.13], "600 K": [-0.3, -0.18, -0.05, 0.1], "900 K": [-0.48, -0.33, -0.15, 0.06]}, "conductivity_mass_in_electron_masses": {"300 K": [1.3, 1.3, 1.3, 1.6], "600 K": [1.6, 1.6, 1.6, 1.9], "900 K": [2.1, 2.1, 2.1, 2.4]}, "seebeck_mass_in_electron_masses": {"300 K": [2.7, 2.7, 2.8, 2.7], "600 K": [2.6, 2.6, 2.6, 2.4], "900 K": [2.4, 2.4, 2.4, 2.2]}, "highest_power_factor_over_relaxation_time_1e10_W_per_m_K2_s": {"300 K": 14, "600 K": 26, "900 K": 30}, "doping_at_that_power_factor_per_cm3": {"300 K": 3e+20, "600 K": 5e+20, "900 K": 7e+20}, "seebeck_coefficient_at_that_power_factor_microvolt_per_K": {"300 K": 150, "600 K": 175, "900 K": 190}, "gap_of_these_bands_eV": 0.96}, "structure": {"cell": {"a": 4.951, "b": 7.755, "c": 12.642}, "sites": [["Bi", "4a", 0.0901, 0.1191, 0.1307], ["Cu", "4a", 0.0226, 0.119, 0.4389], ["Pt", "4a", 0.0049, 0.6324, 0.7496], ["S", "4a", 0.2342, 0.6357, 0.9127], ["S", "4a", 0.2392, 0.1266, 0.9109], ["S", "4a", 0.2379, 0.3809, 0.704]], "relaxed_in": "r²SCAN", "starting_structure": "a calculated one from the Materials Project"}, "ground_state": {"method": "r²SCAN", "program": "dft", "energy_above_hull_meV_per_atom": 0, "magnetic_order": "none"}, "notes_on_the_results": {"notes": ["The bands are r²SCAN's, corrected by a fit to HSE06's own levels at 47 k-points. Near the edges the fit misses a point that is left out of it by about 10 meV, on average.", "The bands have a gap of 0.96 eV, against a gap of 0.47 eV in r²SCAN with spin–orbit coupling. HSE06 was made self-consistent on a thin k-mesh, which can widen a narrow gap by about 0.05 eV.", "Within 0.3 eV of their top, the valence bands have maxima at Γ (one valley), at a point near k = (0.4, 0.15, 0) (2 valleys, in one spin–orbit branch, 0.05 eV lower), at the zone-boundary point k = (0, 0, 0.5) (one valley, 0.05 eV lower), at a point near k = (0.4, 0.19, 0) (2 valleys, in one spin–orbit branch, 0.11 eV lower) and further off at other points. Here k is in the reciprocal axes of the conventional cell. Near the valence band's top the fit misses one of HSE06's own levels by 31 meV, so a valley there may be only the fit's, and the holes' masses and coefficients may be well off. Valleys with a barrier of under 15 meV between them count as one. Where the coupling parts the spins, a valley that is named for a point may lie beside it.", "The undoped crystal's own electrons and holes change the coefficient by 10 μV/K or more up to 10¹⁹ per cm³ at 900 K, and the second set's often at heavier doping and lower temperature too. Those values hang on the gap, and on giving electrons and holes the same relaxation time.", "The undoped values hang on the gap, and the coefficient above all on the assumption that electrons and holes have the same relaxation time. At 600 K they hold only for a perfect crystal, since a real one's defects can outnumber so few carriers. At 300 K the gap is too wide for the sums to give them."]}, "run_times": {"this_property": ["r²SCAN+SOC single point with band energies, 6 runs (24 atoms, 40 k-points): from 69 s (bands at 5 k-points) to 3.3 min (bands at 45 k-points) on 16 vCPUs (Intel Xeon), summing to 13 min.", "Gaussian-process model of a hybrid's correction to the bands, 4 runs: 1 to 3 s each on 4 vCPUs (AMD EPYC), summing to 8 s.", "HSE06+SOC single point with band energies, 7 runs (24 atoms, 8 k-points, bands at 6 k-points, light settings): 3.0 to 10 min each on 32 vCPUs (Intel Xeon), summing to 46 min.", "BoltzTraP2, band interpolation and Boltzmann transport (24 atoms, 32 bands, 132 irreducible k-points): 5 s on 4 vCPUs (AMD EPYC).", "BoltzTraP2, band interpolation and search for valleys (24 atoms, 32 bands, 132 irreducible k-points): 2 s on 4 vCPUs (AMD EPYC).", "Together these used 28 vCPU-hours."]}}